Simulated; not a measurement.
{"formula": "Gd3YV4O16", "space_group": "C222", "property": "effective masses", "method": {"name": "r²SCAN without spin–orbit coupling or phonons, as the bare bands' conductivity masses, averaged over each edge's carriers at 300 K", "program": "The DFT code and BoltzTraP2 26.3.1", "known_error": "We have no test on magnets or on bands as narrow as its holes', whose masses depend strongly on the functional, and whose real carriers often hop as small polarons."}, "notes": ["A carrier's mass is the harmonic mean over directions.", "The distance to the next band is the least at one k-point, among the states within 0.1 eV of the edge.", "A density-of-states mass is that of one band with both spins which would hold as many carriers.", "Spin–orbit coupling on its heavy atoms can change the masses markedly.", "The moments are held in their order, which a real crystal may have lost at 300 K. Another order, even of nearly the same energy, can halve or double a heavy mass.", "The calculated cell is nearly 2 copies of a smaller one. That folds the bands, so the next band can be the same one, brought from another wavevector.", "The remaining notes are on the crystal's structure and ground state.", "In a wide-gap oxide of Ti, V, Nb, Ta, Mo or W, the gap in r²SCAN is typically 0 to 15% below the measured edge of absorption, by our tests.", "r²SCAN can choose the wrong magnetic order, or give one to a crystal that really has none."], "caution": "The crystal's structure or ground state is in some doubt; see the notes after the results.", "structure": {"cell": {"a": 6.326, "b": 10.171, "c": 10.174}, "sites": [["Gd", "2a", 0, 0, 0], ["Gd", "4k", 0.25, 0.25, 0.2512], ["Y", "2c", 0.5, 0, 0.5], ["V", "2b", 0, 0.5, 0], ["V", "2d", 0, 0, 0.5], ["V", "4k", 0.25, 0.25, 0.7475], ["O", "8l", 0.0784, 0.1589, 0.8395], ["O", "8l", 0.0785, 0.3423, 0.6562], ["O", "8l", 0.1722, 0.4086, 0.0913], ["O", "8l", 0.1737, 0.0908, 0.4091]], "relaxed_in": "r²SCAN", "starting_structure": "a calculated one from the Materials Project"}, "values": {"electron_mass_mₑ": 1.2, "electron_masses_by_direction_mₑ": {"along a": 1.0, "along b": 1.4, "along c": 1.4}, "electron_density_of_states_mass_mₑ": 0.92, "effective_density_of_conduction_states_at_300_K_per_cm3": 2.2e+19, "distance_to_the_next_conduction_band_of_its_spin_eV": 0.35, "distance_to_the_conduction_bottom_of_the_other_spin_eV": 0.03, "hole_mass_mₑ": 5.0, "hole_masses_by_direction_mₑ": {"along b": 4.0, "along c": 4.5, "along a": 7.8}, "hole_density_of_states_mass_mₑ": 6.6, "effective_density_of_valence_states_at_300_K_per_cm3": 4.3e+20, "distance_to_the_next_valence_band_of_its_spin_eV": 0.0, "distance_to_the_valence_top_of_the_other_spin_eV": 0.0}, "ground_state": {"method": "r²SCAN", "program": "dft", "energy_above_hull_meV_per_atom": 1, "magnetic_order": "ferrimagnetic", "kind_of_order_is_decided_in_this_method": false}, "notes_on_the_results": {"notes": ["The remaining notes are on the crystal's structure and ground state.", "The magnetic order is undecided, since the lowest states are too close to rank with confidence."]}, "run_times": {"this_property": ["r²SCAN single point with band energies, 5 runs (24 atoms, 120 k-points, spin-polarised): from 20 s (bands at 40 k-points) to 3.7 min (bands at 320 k-points) on 16 vCPUs, summing to 8.1 min.", "BoltzTraP2, band interpolation and Boltzmann transport (24 atoms, 20 bands, 493 irreducible k-points): 7 s on 4 vCPUs (Intel Xeon).", "Together these used 2.2 vCPU-hours."]}}